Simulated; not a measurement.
{"title": "H• breaking the Si–Ge back bond of (*Ge)(*Si)SiF₂, from the Si side, on Si₀.₅Ge₀.₅(100)-(2×1), with one F on each dimer atom (after 1 F₂), at site 2", "sort": "a radical's attack on a back bond", "process": "chemical etching, by neutral molecules or atoms in a vacuum, with no ions, light or solvent", "equation": "(*Ge)(*Si)SiF₂ + H(g) → (*Si)SiHF₂ + *Ge•", "notation": "A star marks an atom that is bound to the rest of the solid, a dot a dangling bond, and (g) one molecule or atom in the gas.", "surface": "Si₀.₅Ge₀.₅(100)-(2×1), with one F on each dimer atom. It was made from the H-ended face, with F in place of each H. The surface had already been through (*Ge)(*GeF)(*Si)SiF + F₂(g) → (*Ge)(*Si)SiF₂ + *GeF₂. Each earlier step gave the lowest such product that a search found, whatever its barrier.", "molecules": ["H, hydrogen atom"], "series": [{"series": "A radical breaks one of a surface atom's bonds (the surface: Si₀.₅Ge₀.₅(100)-(2×1), with one F on each dimer atom; the site: 2; the bond: to *Ge (a back bond); the atom's end groups: F₂; the atom's bonds to the solid: 2; the atom that the radical attacks: the reacting one; the earlier steps: 1 × F₂)", "what_changes": "the etchant", "here": "H"}, {"series": "A radical breaks one of a surface atom's bonds (the etchant: H; the surface: Si₀.₅Ge₀.₅(100)-(2×1), with one F on each dimer atom; the site: 2; the atom's end groups: F₂; the atom's bonds to the solid: 2; the atom that the radical attacks: the reacting one; the earlier steps: 1 × F₂; the kind of bond: one to the solid)", "what_changes": "the bond", "here": "to *Ge (a back bond)"}, {"series": "A radical breaks one of a surface atom's bonds (the etchant: H; the atom's end groups: F₂; the atom's bonds to the solid: 2; the atom that the radical attacks: the reacting one; the earlier steps: 1 × F₂; the kind of bond: one to the solid)", "what_changes": "the surface and its site, and where an atom has unlike bonds the one that breaks", "here": "Si₀.₅Ge₀.₅(100)-(2×1), with one F on each dimer atom; site 2; (*Ge)(*Si)SiF₂; bond to *Ge (a back bond)"}, {"series": "A radical breaks one of a surface atom's bonds (the etchant: H; the surface: Si₀.₅Ge₀.₅(100)-(2×1), with one F on each dimer atom; the site: 2; the atom's end groups at first: F; the atom that the radical attacks: the reacting one; the kind of bond: one to the solid; the earlier steps' gas: F₂)", "what_changes": "the number of earlier steps on that atom, and where an atom has unlike bonds the one that breaks", "here": "1, (*Ge)(*Si)SiF₂, bond to *Ge (a back bond)"}, {"series": "A radical breaks one of a surface atom's bonds (the etchant: H; the surface: Si₀.₅Ge₀.₅(100)-(2×1), with one X on each dimer atom; the site: atom 49, (*Ge)(*Si)SiX₂; the bond: to *Ge (a back bond); the atom's end groups: X₂; the atom's bonds to the solid: 2; the atom that the radical attacks: the reacting one; the earlier steps: 1 × X₂)", "what_changes": "the halogen X", "here": "F"}], "method": {"slab": "The slab was cut from the bulk crystal, with 7 atomic layers and an H-capped back. The lowest 2 layers and their H are held. For this record DFT relaxed all but the 32 held atoms of the slab's 82 (Ge₂₈Si₂₈H₁₆F₁₀), in a periodic cell of 11.07 by 11.07 Å at 90° (1.22 nm²) that is 25 Å high.", "dft": "Plane-wave PAW DFT, with a cutoff of 570 eV (around which the plane waves fade out), a 2×2 mesh of k-points shifted from Γ by 0.5 and 0.5 of a step, Gaussian smearing of 0.01 eV and a dipole correction. Each gas is one molecule in a box, at the same cutoff. Structures were converged on r²SCAN+rVV10's own forces, to 0.03 eV/Å unless a doubt says otherwise, by our optimiser, in which a learned potential only chooses the next point. Each energy is then a single point with a search for lower electronic states, magnetic ones included. The values in HSE06-D3(BJ), rev-vdW-DF2 and RPBE are such single points on r²SCAN+rVV10's structures, and not those methods' own minima or saddles. RPBE has no dispersion term, so can put a state that dispersion binds, as it does a large adsorbed molecule, far too high.", "search": "Paths were searched with the potential PET-MAD (PET-MAD-S 1.6, learned from r²SCAN without spin), with D3(BJ) added. From 1 choice of reacting atoms it relaxed 80 poses with the bonds half made, tried to climb from 3 of them to saddles, and drove the bonds from 26 other starts, and found 0 paths. The lowest paths, if any, were then tried in DFT. A lower path, or another reaction altogether, may exist. Any barrier between the gas and the path's start wasn't searched for in DFT. Beside those counts, a second search from 22 new starts, with another learned potential, offered DFT one further path. Paths that begin after some other reaction were refused. The lowest product was also sought by a second search, from new starts. Products with no other broken bond were also sought from every side of the bond. The searches for paths gave DFT none of this step. In a further try DFT led the etchant to the bond along 5 open lines, which PET-MAD had helped to choose. On a line, one of the etchant's atoms was held near points 0.2 Å apart while the rest relaxed roughly, and was then let go. Saddles were sought freely from the humps of any line that ended as asked. Of 5 starts, 4 gave the step's new bonds with no other change, and 1 took the etchant to another atom or bond. The path that is given came from that try.", "clusters": "A value “on a cluster” is the slab's in HSE06-D3(BJ), plus the named method's less HSE06-D3(BJ)'s on H13F2Ge4Si2, which is cut from each structure around the reacting atoms, with H on its 12 cut bonds. A gas is its own cluster. Those runs are the DFT code's, all-electron and scalar-relativistic, with the functionals in x2c-TZVPPall with added diffuse functions, and with no counterpoise correction. CCSD(T) is on restricted Hartree–Fock orbitals, with a frozen core and frozen natural orbitals, in x2c-TZVPPall, and MP2 adds the step to x2c-QZVPPall with diffuse functions, without extrapolating. Whatever the cluster leaves out, such as most of a molecule's binding by dispersion, stays the hybrid's. As a test of the cut, the change from r²SCAN+rVV10 to HSE06-D3(BJ) in the reaction energy differs by 0.01 eV between cluster and slab, or 1% of that value.", "zero_point_terms": "They are harmonic, from the vibrations of 9 atoms at and around the reacting bonds, with all the others held.", "warnings": "The optimiser's points go through the program's interface for dynamics, which can warn of a trajectory's energy whenever the search jumps to an unrelated structure. A real change of electronic state at a given structure shows against its single point, and is then listed as a doubt."}, "known_errors": ["For five abstractions of H from silanes and germane by H or Br atoms in the gas, whose measured activation energies are 0.03 to 0.22 eV, r²SCAN+rVV10 and HSE06-D3(BJ) gave no barrier, and CCSD(T) on r²SCAN+rVV10's paths was 67% too low, so all missed our mark. The highest step of one atom's removal didn't predict the measured activation energies of eight whole etches of Si and SiO₂, and missed our mark. Three of those, all by halogens or their atoms, had a stage for which no path to a stable product was found, and the other five were off by 0.8 eV on average (about 80%).", "In a random 44 steps with a whole barrier, a harder search from another seed moved that by a mean 0.04 eV (3%), and lowered no highest saddle by over 0.05 eV, but in two it found only a barrier 0.3 or 0.5 eV (5 or 48%) higher. Of eight with a partial or stray path, it lowered one by 1.05 eV (75% of those barriers' mean). Of 11 with no barrier, it gave a saddle in one. ", "Energies are electronic ones, extrapolated to no smearing, with no zero-point, thermal or entropy terms and no spin–orbit coupling. They hold for this slab and coverage, and the slab's size wasn't varied for this case.", "A surface that earlier steps prepared may not be in its lowest form. "], "doubts": ["Semilocal DFT spreads an unpaired electron too widely, which usually lowers a radical's barriers, and can remove them.", "The alloy is one random arrangement, with each layer half Ge and every dimer Si–Ge, whereas Ge gathers at a real face.", "Some of these results are doubtful; see the notes after them."], "reacting_bonds": {"mechanism_searched": "The radical binds to the reacting Si atom, and the bond parts. An attack on the bond's other atom is another step.", "site_and_mechanism": "directly", "bonds_to_form": ["Si49–H83"], "bonds_to_break": ["Si49–Ge41"]}, "outcome": "No barrier was found along this path. DFT followed it to the reacted state. It starts 0.05 eV below the reactants apart, with the gas's nearest atom 2.7 Å from one of the surface's. The etchant was led in along one line, and was let go 1.7 Å from the atom at which it was aimed. From any point to a later one the energy rose by no more than 0.01 eV. A free etchant may well be drawn to another atom first.", "values": [{"quantity": "barrier from the path's start to its end", "definition": "No saddle was found, in r²SCAN+rVV10. The other methods didn't test that.", "eV": {"r²SCAN+rVV10": 0.0}}, {"quantity": "reaction energy", "definition": "The energy of the path's end less that of the reactants apart. It's negative where the step releases energy. The product is the minimum in which this path ends, and may not be the lowest.", "eV": {"r²SCAN+rVV10": -1.43, "CCSD(T) on a cluster": -1.35, "HSE06-D3(BJ)": -1.29, "RPBE": -1.34, "ωB97M-V on a cluster": -1.44}, "zero_point_term_to_add_eV": {"r²SCAN+rVV10": 0.22}}], "notes": ["A separate search over sites and conformers found no product of this equation alone that lies more than 0.05 eV below this path's."], "states": {"about": "All of these are r²SCAN+rVV10's, unless a key names another method. An atom's number is its place in the cell, and a bonded neighbour is any atom within about 1.3 times the sum of the covalent radii, which at a saddle can be a mere contact. Energies count from the surface before the step, with any arriving gas far away. Stiff vibrations are the harmonic ones above 1300 cm⁻¹, of the atoms around the reacting bonds alone. Bader's charges are left out where their basins were doubtful, and on a slab with covalent bonds between like atoms, where their signs can mislead. Löwdin's are on another scale, and are too positive by the electrons that their orbitals miss, as their mean shows. Atoms' moments are Hirshfeld's. A slab's gap and edges are those of the whole thin slab at its k-points, surface states and underside included, so they aren't the material's own. Those points omit Γ, so they can overstate even the slab's gap, and serve only to compare states. The dipole is the whole cell's, and is positive where its positive end is on top.", "in_order": [{"state": "the surface before the step", "is": "a minimum", "lengths_Å": {"Si49–Ge41": 2.38}, "bonded_neighbours_Å": {"Ge41": "Si49 2.38, Ge33 2.43, Ge36 2.43, Ge56 2.44", "Si49": "F73 1.59, F81 1.59, Si42 2.34, Ge41 2.38"}, "loewdin_charges_e": {"Ge41": -0.12, "Si49": 1.29, "mean of all atoms": 0.04}, "gap_eV": {"r²SCAN+rVV10": 1.47, "HSE06-D3(BJ)": 1.89}, "band_edges_from_the_vacuum_eV": {"r²SCAN+rVV10": {"highest_filled": -7.02, "lowest_empty": -5.55}, "HSE06-D3(BJ)": {"highest_filled": -7.37, "lowest_empty": -5.48}}, "dipole_e_Å": -1.4}, {"state": "the arriving gas", "is": "an atom of H", "bonded_neighbours_Å": {"H83": "none"}, "loewdin_charges_e": {"H83": 0.0, "mean of all atoms": 0.0}, "moments_muB": {"molecule": 1.0, "H83": 1.0}}, {"state": "the path's start", "is": "no minimum, but the outer end of the line along which the etchant was led", "energy_eV": -0.05, "lengths_Å": {"Si49–H83": 3.36, "Si49–Ge41": 2.38}}, {"state": "the path's end", "is": "a minimum", "energy_eV": -1.43, "lengths_Å": {"Si49–H83": 1.46, "Si49–Ge41": 3.67}, "stiff_vibrations_per_cm": [2323], "bonded_neighbours_Å": {"Ge41": "Ge36 2.42, Ge33 2.43, Ge56 2.43", "Si49": "H83 1.46, F81 1.59, F73 1.60, Si42 2.37", "H83": "Si49 1.46"}, "loewdin_charges_e": {"Ge41": 0.03, "Si49": 1.37, "H83": -0.06, "mean of all atoms": 0.04}, "moments_muB": {"cell": 1.0, "Ge41": 0.47}, "gap_eV": {"r²SCAN+rVV10": 0.59, "HSE06-D3(BJ)": 0.95}, "dipole_e_Å": -1.26}]}, "structures": {"about": "Positions in Å of the reacting groups and the atoms that hold them, with the vacuum along +z. The minima and saddles are r²SCAN+rVV10's. The slab is periodic in its plane, so two bonded atoms may be printed a cell apart.", "the path's start": "Ge33 2.70 5.48 12.56; Ge36 5.56 2.81 12.43; Ge41 4.17 4.11 13.94; Si42 6.96 6.91 13.81; Si49 5.54 5.62 15.15; Ge56 3.25 2.17 15.11; F73 4.59 6.62 15.95; F81 6.41 4.81 16.20; H83 4.59 4.19 18.03", "the path's end": "Ge33 2.74 5.49 12.58; Ge36 5.55 2.77 12.40; Ge41 4.23 4.10 13.92; Si42 6.93 6.90 13.91; Si49 5.73 6.77 15.95; Ge56 3.29 2.19 15.11; F73 4.22 6.29 15.77; F81 5.59 8.34 16.20; H83 6.31 6.10 17.12"}, "notes_on_the_results": {"doubts": ["The program warned of the electronic state or energy of the path's end (changed spin)."]}, "run_times": ["r²SCAN+rVV10 relaxation, with the learned potential PET-MAD choosing the steps, 14 runs (80 to 83 atoms): 42 to 1,414 s each on 16 vCPUs (AMD EPYC, AMD EPYC 9755, Intel Xeon).", "r²SCAN+rVV10 single point, with a search for lower electronic states, 16 runs (80 to 83 atoms): 64 to 682 s each on 16 vCPUs (AMD EPYC, Intel Xeon, Intel Xeon 6975P-C).", "search for the lowest product with the learned potential PET-MAD and D3(BJ), 3 runs (82 to 83 atoms): 237 to 338 s each on 16 vCPUs (AMD EPYC).", "r²SCAN+rVV10 relaxation of a molecule in the DFT code, with the learned potential PET-MAD choosing the steps, 2 runs (1 to 2 atoms): 16 to 28 s each on 8 vCPUs (AMD EPYC).", "r²SCAN+rVV10 single point of a molecule in the DFT code, with a search for lower electronic states, 2 runs (1 to 2 atoms): 18 to 33 s each on 8 vCPUs (AMD EPYC).", "relaxations with the learned potential PET-MAD and D3(BJ) (82 atoms): 138 s on 8 vCPUs (AMD EPYC).", "search for the step's paths with the learned potential PET-MAD and D3(BJ), 2 runs (83 atoms): 475 to 2,176 s each on 16 vCPUs (AMD EPYC).", "starts for a second search with the learned potential PET-MAD and D3(BJ), 2 runs (83 atoms): 77 to 176 s each on 8 vCPUs (AMD EPYC, Intel Xeon).", "searches for saddles and their ends with a learned potential, and not DFT, 2 runs (83 atoms): 62 to 153 s each on one shared H100.", "single points on a second search's paths with the learned potential PET-MAD and D3(BJ) (83 atoms): 26 s on 4 vCPUs (Intel Xeon).", "r²SCAN+rVV10 search for saddles and their ends in the DFT code, with the learned potential PET-MAD choosing the steps, 2 runs (83 atoms): 5,368 to 17,899 s each on 16 vCPUs (AMD EPYC, Intel Xeon).", "rev-vdW-DF2 single point of a molecule in the DFT code, with a search for lower electronic states (1 atoms): 14 s on 8 vCPUs (AMD EPYC).", "RPBE single point of a molecule in the DFT code, with a search for lower electronic states (1 atoms): 9 s on 8 vCPUs (AMD EPYC).", "HSE06-D3(BJ) single point of a molecule in the DFT code, with a search for lower electronic states (1 atoms): 10 s on 8 vCPUs (AMD EPYC).", "rev-vdW-DF2 single point, with a search for lower electronic states, 4 runs (82 to 83 atoms): 79 to 308 s each on 16 vCPUs (AMD EPYC, Intel Xeon).", "RPBE single point, with a search for lower electronic states, 4 runs (82 to 83 atoms): 68 to 255 s each on 16 vCPUs (AMD EPYC, AMD EPYC 9R45, Intel Xeon).", "HSE06-D3(BJ) single point, with a search for lower electronic states (82 atoms): 19 s on one H200.", "HSE06-D3(BJ) single point, with a search for lower electronic states, 2 runs (83 atoms): 599 to 895 s each on 16 vCPUs (AMD EPYC, Intel Xeon).", "r²SCAN+rVV10 force constants by finite differences in the DFT code, 5 runs (82 to 83 atoms): 654 to 3,335 s each on 16 vCPUs (AMD EPYC, Intel Xeon).", "r²SCAN+rVV10 force constants by finite differences in the DFT code (1 atoms): 32 s on 8 vCPUs (AMD EPYC).", "search for open lines to the bond with the learned potential PET-MAD and D3(BJ) (83 atoms): 310 s on 16 vCPUs (AMD EPYC).", "r²SCAN+rVV10 search for a direct attack in the DFT code, with the learned potential PET-MAD choosing the steps, 5 runs (83 atoms): 719 to 6,771 s each on 16 vCPUs (AMD EPYC, Intel Xeon).", "first guesses at the step's saddles with the learned potential PET-MAD and D3(BJ) (83 atoms): 145 s on 16 vCPUs (AMD EPYC).", "relaxations with a learned potential, and not DFT (83 atoms): 27 s on one shared H100.", "checks of the proposed structures with the learned potential PET-MAD and D3(BJ) (83 atoms): 21 s on 8 vCPUs (AMD EPYC).", "search for an intact product with the learned potential PET-MAD and D3(BJ) (83 atoms): 330 s on 16 vCPUs (AMD EPYC).", "HSE06-D3(BJ) single point, with a search for lower electronic states (83 atoms): 26 s on one H100.", "single points of a molecule or a capped cluster in HSE06-D3(BJ), ωB97M-V, r²SCAN+rVV10, in a triple-zeta basis, in the DFT code, 3 runs (1 to 21 atoms): 4 to 139 s each on 8 vCPUs (AMD EPYC, Intel Xeon).", "CCSD(T) of a molecule or a capped cluster in a triple-zeta basis, with MP2 in a quadruple-zeta one, in the DFT code, 2 runs (20 to 21 atoms): 72 to 405 s each on 32 vCPUs (AMD EPYC, AMD EPYC 9755).", "CCSD(T) of a molecule or a capped cluster in a triple-zeta basis, with MP2 in a quadruple-zeta one, in the DFT code (1 atoms): 3 s on 8 vCPUs (AMD EPYC)."]}